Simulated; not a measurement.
{"formula": "La4SiTe2Se", "space_group": "P2/m", "property": "band gap", "method": {"name": "HSE06, without phonons or spin–orbit coupling, but for the values that name the coupling", "program": "dft", "known_error": "In our tests HSE06 closed several narrow gaps, of up to 0.3 eV, and an optical one of 0.75 eV. A zero can also be false where the real crystal has a lower symmetry."}, "notes": ["The calculation keeps the crystal's symmetry, so it could miss a gap that needs orbitals or charges to order, or atoms to pair."], "structure": {"cell": {"a": 7.666, "b": 4.434, "c": 7.861, "beta": 109.05}, "sites": [["La", "2m", 0.2504, 0, 0.7746], ["La", "2n", 0.2358, 0.5, 0.2243], ["Si", "1a", 0, 0, 0], ["Te", "1f", 0, 0.5, 0.5], ["Te", "1g", 0.5, 0, 0.5], ["Se", "1e", 0.5, 0.5, 0]], "relaxed_in": "r²SCAN+rVV10", "starting_structure": "a calculated one from the Alexandria database"}, "values": {"band_gap_eV": 0.0, "band_gap_with_spin_orbit_eV": 0.0}, "ground_state": {"method": "r²SCAN+rVV10", "program": "dft", "energy_above_hull_meV_per_atom": 1, "band_gap_eV": 0.0, "band_gap_with_spin_orbit_eV": 0.0, "magnetic_order": "none"}, "notes_on_the_results": {"notes": ["When HSE06 is made self-consistent with spin–orbit coupling, there is still no gap."]}, "run_times": {"this_property": ["HSE06 single point with band energies (8 atoms, 54 k-points, bands at 10 k-points): 24 s on 16 vCPUs (AMD EPYC).", "r²SCAN+SOC single point with band energies (8 atoms, 120 k-points, with a search for the band edges over many further k-points): 26 s on 16 vCPUs (AMD EPYC).", "HSE06+SOC single point with band energies (8 atoms, 54 k-points, bands at 3 k-points): 3.2 min on 16 vCPUs (AMD EPYC).", "r²SCAN single point (8 atoms, 36 k-points): 6 s on 4 vCPUs (AMD EPYC).", "r²SCAN single point (8 atoms, 378 k-points): 12 s on 16 vCPUs (AMD EPYC).", "r²SCAN single point with band energies (8 atoms, 200 k-points, bands at 265 k-points): 17 s on 16 vCPUs (AMD EPYC).", "Together these used 72 vCPU-minutes."]}}